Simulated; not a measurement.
{"formula": "Li3Au4Al", "space_group": "I4/mmm", "property": "relaxed structure and formation energy", "method": {"name": "r²SCAN", "program": "dft", "known_error": "On alloys and other crystals with few anions or none in our tests, it missed measured formation enthalpies by 0.05 eV per atom and volumes by 1.5% on average. Its competing phases and elements may have used any of our builds. Put on one zero, their energies agreed within 0.13 meV per atom in nine of ten, but about one magnetic run in fifty ended in another state."}, "notes": ["A learned potential took the relaxation's first steps, and DFT finished it. No distortion of lower symmetry was looked for, except any that an order of spins or orbitals brings, so the crystal may be unstable against one.", "The values with spin–orbit coupling rest on a further run, with no atom moved. All the others leave it out.", "The hull is built from a list of measured and predicted phases of these elements, in the same method. Most of those were relaxed by a learned potential and then loosely by DFT, which in a few left the potential's cell as it was.", "In our tests the cohesive energies of 22 transition metals missed by 0.4 eV per atom on average, and a compound carries its elements' errors in proportion.", "The states at the Fermi level are averaged over about 0.1 eV.", "A label such as Li1 counts that element's sites, in the structure's order.", "The formation energy is relative to bcc Li, fcc Au and fcc Al.", "Our list of phases has no other structure of this formula, so none was compared."], "structure": {"cell": {"a": 4.456, "c": 12.016}, "sites": [["Li", "2a", 0, 0, 0], ["Li", "4e", 0, 0, 0.2502], ["Au", "8g", 0, 0.5, 0.1253], ["Al", "2b", 0, 0, 0.5]], "relaxed_in": "r²SCAN", "before_relaxation": {"source": "a calculated one from the Alexandria database", "space_group": "I4/mmm", "cell": {"a": 4.496, "c": 12.14}, "sites": [["Li", "2a", 0, 0, 0], ["Li", "4e", 0, 0, 0.2502], ["Au", "8g", 0, 0.5, 0.1258], ["Al", "2b", 0, 0, 0.5]]}}, "values": {"formation_energy_eV_per_atom": -0.549, "energy_above_hull_meV_per_atom": 3, "cohesive_energy_eV_per_atom": 3.3, "band_gap_eV": 0.0, "states_at_fermi_level_per_eV_per_atom": 0.24, "unenhanced_sommerfeld_coefficient_mJ_per_K2_per_mol_of_atoms": 0.56, "density_g_per_cm3": 11.63, "volume_Å3_per_atom": 14.91, "magnetic_order": "none", "formation_energy_with_spin_orbit_eV_per_atom": -0.553, "band_gap_with_spin_orbit_eV": 0.0, "states_at_fermi_level_with_spin_orbit_per_eV_per_atom": 0.24, "dimensions_of_bonding": 3, "is_polar": false, "nearest_neighbours_Å": {"Li–Au": 2.68, "Au–Al": 2.69}, "neighbours": {"Li1": "8 Au at 2.69 Å, 2 Li at 3.01 Å and 4 Al at 3.15 Å", "Li2": "8 Au (4 at 2.68 and 4 at 2.69 Å), 1 Al at 3.00 Å and 5 Li (1 at 3.01 and 4 at 3.15 Å)", "Au": "6 Li (2 at 2.68 and 4 at 2.69 Å), 2 Al at 2.69 Å and 6 Au (1 at 3.00, 1 at 3.01 and 4 at 3.15 Å)", "Al": "8 Au at 2.69 Å and 6 Li (2 at 3.00 and 4 at 3.15 Å)"}, "lowest_mixture_of_other_formulas": [{"formula": "Li2Au3Al", "space_group": "P-3m1", "share_of_atoms": 0.75, "formation_energy_eV_per_atom": -0.558, "structure_is_by_analogy": true}, {"formula": "LiAu", "space_group": "Pmma", "share_of_atoms": 0.25, "formation_energy_eV_per_atom": -0.534, "structure_is_by_analogy": true}], "energy_above_that_mixture_meV_per_atom": 3}, "notes_on_the_results": {"notes": ["The relaxed crystal is itself among the listed phases, one from Alexandria.", "No lower state came from starting with parallel spins."]}, "run_times": {"relaxation_and_ground_state": ["The learned potential PET-MAD, first guess at the structure, which DFT may not use (8 atoms): 7 s on 4 vCPUs (Intel Xeon).", "r²SCAN single point, 5 runs (8 atoms): from 3 s (256 k-points, light settings) to 6 s (800 k-points) on 4 vCPUs (AMD EPYC), summing to 23 s.", "r²SCAN relaxation (8 atoms, 288 k-points, 5 steps): 7 s on 4 vCPUs (AMD EPYC).", "r²SCAN single point with band energies (8 atoms, 400 k-points, bands at 172 k-points): 9 s on 4 vCPUs (AMD EPYC).", "r²SCAN single point with density of states (8 atoms, 147 k-points, 1,176-point k-mesh for the density of states): 7 s on 4 vCPUs (AMD EPYC).", "r²SCAN+SOC single point with density of states (8 atoms, 147 k-points, 1,176-point k-mesh for the density of states): 15 s on 16 vCPUs (Intel Xeon).", "Together these used 7.5 vCPU-minutes."]}}